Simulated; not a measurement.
{"formula": "MgSnP2", "space_group": "I-42d", "property": "point defect", "of": {"defect": "Sb on Sn's site"}, "method": {"name": "r²SCAN supercell at one k-point, searched from several starting structures in PBEsol, corrected for its size, and set against HSE06's band edges", "program": "VASP 6.6.1, with our DFT code for the band edges and the permittivity, and pydefect 0.10.1 for the correction", "known_error": "Twenty donors' levels were 0.15 eV from measured ones on average, but the seven deeper than 0.1 eV were 0.4 off and the worst 1.4; formation energies were 0.5 eV off for Schottky and Frenkel pairs, nearly all in halides, and a like calculation of neutral oxygen vacancies was 0.8 eV off."}, "notes": ["Charges from +1 to −1 were calculated, in a supercell of 48 atoms whose images lie 11.0 Å apart. There, at one mean-value k-point, away from Γ, VASP relaxed eight defect structures with PBEsol, and then, with r²SCAN, the best at each charge that the defect held. A relaxation stops, often at its first step in the second functional, once it is predicted to gain under 4 meV more in the first or 8 meV in the second, and that gain is counted. One that runs out of steps may have up to 50 meV left. The size correction (after Kumagai and Oba) uses a static permittivity of 10.4 to 11.1 by axis.", "Only the nearest neighbours are listed, so longer bonds may be left out.", "The remaining notes are on the crystal's structure and ground state.", "The gap in r²SCAN is typically 20 to 30% too narrow, by our tests."], "caution": "Some of these results are doubtful; see the notes after them.", "values": {"host_band_gap_eV": 2.09, "stable_charges": [1, 0, -1], "transition_levels": [{"charges": "+1/0", "above_valence_band_eV": 1.51, "below_conduction_band_eV": 0.59}, {"charges": "0/-1", "above_valence_band_eV": 1.93, "below_conduction_band_eV": 0.16}], "formation_energy_with_fermi_level_at_valence_band_top_eV": {"+1": -0.04, "0": 1.47, "-1": 3.41}, "formation_energy_with_fermi_level_in_mid_gap_eV": 1.01, "growth_for_these_energies": {"favours_the_defect": "most", "chemical_potentials_from_elements_at_0_K_eV": {"Sb": 0.0, "Sn": -0.04}, "in_equilibrium_with": ["elemental Sb", "solid Mg₃P₂ from the Materials Project", "solid MgP₄ from the Materials Project"]}, "unpaired_electrons": {"+1": 0, "0": 1, "-1": 0}, "capture_of_a_carrier": {"charge_before": 0, "captures": "hole", "zero_phonon_line_eV": 1.51, "relaxation_energy_eV": 0.25, "mean_phonon_energy_meV": 34, "huang_rhys_factor": 7.5, "classical_barrier_to_nonradiative_capture_eV": 1.55, "emission_peak_if_radiative_eV": 1.25, "emission_width_at_300_K_eV": 0.29}}, "structure": {"cell": {"a": 5.901, "c": 11.496}, "sites": [["Mg", "4a", 0, 0, 0], ["Sn", "4b", 0, 0, 0.5], ["P", "8d", 0.2537, 0.25, 0.125]], "relaxed_in": "r²SCAN", "starting_structure": "a calculated one from the Materials Project"}, "ground_state": {"method": "r²SCAN", "program": "our DFT code", "energy_above_hull_meV_per_atom": 0, "magnetic_order": "none"}, "notes_on_the_results": {"notes": ["Aligned by the mean electrostatic potential, HSE06's valence-band top lies 0.27 eV below r²SCAN's, and its conduction-band bottom 0.06 eV above r²SCAN's, whose gap is 1.76 eV with the supercell's settings. These values leave out spin–orbit coupling, which hardly changes the ground state's gap. Unless it is said below, a deep level stays put while those edges move, so its depth changes by that edge's shift.", "At a charge of +1, it has 4 P at 2.51 Å, where Sn had 4 P at 2.52 Å. At a charge of 0, with one unpaired electron and 84% of the atoms' spin on four P and one Sb, it has 4 P at 2.59 Å, where Sn had 4 P at 2.52 Å. At a charge of −1, it has 4 P at 2.61 to 2.71 Å, where Sn had 4 P at 2.52 Å.", "At a charge of 0 the defect can capture a hole from the valence-band top, which frees 1.51 eV. The atoms then move, by 1.9 amu^½ Å in mass-weighted distance, and give 0.25 eV to phonons, so the emission peaks at 1.25 eV. Of that relaxation, 0.05 eV is the correction for the cell's size, mostly for the ions' polarisation beyond it. The motion and its forces are only those within the cell. By the forces that set off that motion, the phonons' mean energy is 34 meV, and so the Huang–Rhys factor is 7.5. That makes the band 0.22 eV wide at half its height in the cold, and 0.29 eV at 300 K. The two states' parabolas cross 1.5 eV up, which is the classical barrier to capture without light. Any error in HSE06's gap passes into these energies. Stiff modes rule the phonons' mean energy, so the Huang–Rhys factor is a lower bound. In our tests in GaN, this method's emission peaks were 0.15 to 0.9 eV too low.", "These further numbers aren't settled. At a charge of 0 the search for a trapped electron found one that is bound by 0.79 eV, but only 24% of it lies on its leading atom. The distortion that traps the electron costs 0.30 eV, so that its light would peak at 1.01 eV.", "With the Fermi level less than 0.04 eV above the valence-band top its energy is below zero, so it would form until it had pushed the Fermi level back."]}, "run_times": {"this_property": ["Our DFT code, r²SCAN single point (8 atoms, 75 k-points): 9 s on 4 vCPUs (Intel Xeon Platinum 8488C).", "Our DFT code, HSE06 single point with band energies (8 atoms, 75 k-points, bands at 3 k-points): 26 s on 16 vCPUs (AMD EPYC).", "Our DFT code, r²SCAN single point with band energies (8 atoms, 5×5×5 k-mesh, bands at 4 k-points): 4 s on 4 vCPUs (AMD EPYC 9R45).", "Our DFT code, r²SCAN DFPT Γ-point phonons, permittivity and Born charges with their ground state (8 atoms, 75 k-points, 7×7×7 k-mesh for the density and further k-points of its own for the field's response): 73 s on 4 vCPUs (Intel Xeon 6975P-C).", "pydefect, finite-size charge corrections, 14 runs: 2 to 4 s each on 4 vCPUs (Intel Xeon), summing to 30 s.", "Its runs, timed or not, include those on the perfect crystal, and any on an element, but not those behind its hull of competing phases."]}}